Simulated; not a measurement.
{"formula": "Sr2MgH6", "space_group": "P-3m1", "property": "point defect", "of": {"defect": "interstitial Mg"}, "method": {"name": "r²SCAN supercell at one k-point, searched from several starting structures in PBEsol, corrected for its size, and set against HSE06's band edges", "program": "VASP 6.6.1, with our DFT code for the band edges and the permittivity, and pydefect 0.10.1 for the correction"}, "notes": ["Charges from +2 to 0 were calculated, in a supercell of 54 atoms whose images lie 9.5 Å apart. There, at one mean-value k-point, away from Γ, VASP relaxed eight defect structures with PBEsol, and then, with r²SCAN, the best at each charge that the defect held. A relaxation stops, often at its first step in the second functional, once it is predicted to gain under 4 meV more in the first or 8 meV in the second, and that gain is counted. One that runs out of steps may have up to 50 meV left. The size correction (after Kumagai and Oba) uses a static permittivity of 11.9 to 17.2 by axis.", "Only its likeliest places were calculated, so a lower one may have been missed. Only the nearest neighbours are listed, so longer bonds may be left out. HSE06 often makes so wide a gap too narrow, by a few tenths of an eV or, in the widest, by over 2 eV, so levels may lie further from one edge or both than is given, and one just inside the true gap may be missed. The edges' error also passes into the formation energies of charged states, and of those with a shallow or localised carrier.", "The remaining notes are on the crystal's structure and ground state.", "The gap in r²SCAN is typically 20 to 30% too narrow, by our tests."], "caution": "Some of these results are doubtful; see the notes after them.", "structure": {"cell": {"a": 5.471, "c": 4.187}, "sites": [["Sr", "2d", "1/3", "2/3", 0.2636], ["Mg", "1a", 0, 0, 0], ["H", "6i", 0.1767, 0.8233, 0.7652]], "relaxed_in": "r²SCAN", "starting_structure": "a calculated one from the Materials Project"}, "values": {"host_band_gap_eV": 3.72, "stable_charges": [2, 1, 0], "further_charges_may_be_stable": true, "transition_levels": [{"charges": "+2/+1", "above_valence_band_eV": 3.62, "below_conduction_band_eV": 0.1, "kind": "shallow donor"}, {"charges": "+1/0", "above_valence_band_eV": 3.7, "below_conduction_band_eV": 0.02, "kind": "shallow donor"}], "formation_energy_with_fermi_level_at_valence_band_top_eV": {"+2": -4.07, "+1": -0.45, "0": 3.25}, "formation_energy_with_fermi_level_in_mid_gap_eV": -0.35, "growth_for_these_energies": {"chemical_potentials_from_elements_at_0_K_eV": {"Mg": 0.0}, "in_equilibrium_with": ["elemental Mg", "solid SrH₂ from the Materials Project", "solid SrMgH₄ from the Materials Project"]}}, "ground_state": {"method": "r²SCAN", "program": "our DFT code", "energy_above_hull_meV_per_atom": 5, "magnetic_order": "none"}, "notes_on_the_results": {"notes": ["Aligned by the mean electrostatic potential, HSE06's valence-band top lies 0.38 eV below r²SCAN's, and its conduction-band bottom 0.06 eV above r²SCAN's, whose gap is 3.28 eV with the supercell's settings. Unless it is said below, a deep level stays put while those edges move, so its depth changes by that edge's shift.", "The level (+2/+1) is shallow: no deeper state of its electron was found by a search that began in PBEsol, and a hydrogen-like model with a calculated band mass of 0.43 free-electron masses binds it by roughly 0.1 eV. The level (+1/0) is shallow: no deeper state of its electron was found by a search that began in PBEsol, and a hydrogen-like model with a calculated band mass of 0.43 free-electron masses binds it by roughly 0.025 eV.", "At a charge of +2, it has 6 H at 1.94 Å, and 2 Mg atoms have moved 1.7 Å away from it.", "At a charge of 0 it or the atoms near it can rearrange, but the best such structure that was found misses being stable by 0.19 eV where it comes nearest: it has 6 H at 1.87 to 1.98 Å, and one Mg atom has moved 1.1 Å away from it.", "By these energies the crystal can't form from H₂ at 1000 K and 1 bar (−0.71 eV for H), so, of the growths that its competing phases allow, the one that needs the least of that gas is taken, whether or not it is the best. These energies put the crystal 5 meV per atom above its competing phases of other formulas, which is within the functional's error, so it is taken as level with them, which narrows the chemical potentials' range or fixes them.", "At a charge of 0 at least one starting structure didn't settle, or rearranged the whole cell, and is left out. No run was made at a negative charge, since the search stops where PBEsol shows no level of the defect's own for more electrons, so such a state isn't ruled out.", "Where this defect's charge is +2, an atom has left its site, or a carrier lies some way off, so the defect has no clear centre. The size correction's point charge is then put at whichever of several places, among the defect's parts, makes the correction largest. One point charge describes so extended a defect only roughly, so that energy and its levels are less sure.", "With the Fermi level less than 2.03 eV above the valence-band top its energy is below zero, so it would form until it had pushed the Fermi level back."], "on_the_method": {"known_error": "This sort of defect wasn't checked systematically, but donors' levels deeper than 0.1 eV were 0.4 eV from measured ones on average, and anion vacancies' 0.6 eV; formation energies were 0.5 eV off for Schottky and Frenkel pairs, nearly all in halides, and a like calculation of neutral oxygen vacancies was 0.8 eV off."}}, "run_times": {"this_property": ["Our DFT code, r²SCAN single point (9 atoms, 150 k-points): 7 s on 4 vCPUs (Intel Xeon).", "Our DFT code, HSE06 single point with band energies (9 atoms, 60 k-points, bands at 2 k-points): 7 s on 16 vCPUs (Intel Xeon).", "Our DFT code, r²SCAN single point with band energies (9 atoms, 189 k-points, bands at 4 k-points): 6 s on 4 vCPUs (Intel Xeon).", "Our DFT code, r²SCAN DFPT Γ-point phonons, permittivity and Born charges with their ground state (9 atoms, 150 k-points, further k-points of its own for the field's response): 10 s on 16 vCPUs (AMD EPYC).", "pydefect, finite-size charge corrections, 7 runs: 2 to 3 s each on 4 vCPUs (AMD EPYC), summing to 16 s.", "Its runs, timed or not, include those on the perfect crystal, and any on an element, but not those behind its hull of competing phases."]}}